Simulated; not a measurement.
{"formula": "Cs3AuTe", "space_group": "P2_1/m", "property": "Bader charges", "method": {"name": "r²SCAN+rVV10, with Bader's analysis of the density", "program": "our DFT code", "known_error": "In our tests on over 100 crystals, our DFT code's and VASP's mean charges of an element differed by 0.01 e in the median, and by about 0.3 e at most, in perchlorates, where our DFT code's match a calculation with all the electrons."}, "notes": ["A Bader charge is not an oxidation state: in a salt it's usually smaller, and in an alloy it also counts how the atoms share the space.", "Our own script averages the atoms' charges, and gives any maximum of the density on a bond between two like atoms of a non-metal or metalloid to those atoms.", "The values leave out spin–orbit coupling.", "The remaining notes are on the crystal's structure and ground state.", "Without spin–orbit coupling, a narrow gap in r²SCAN+rVV10 of a compound of Sb, Te, Hg or Tl can be too wide as well as too narrow."], "caution": "The crystal's structure or ground state is in some doubt; see the notes after the results.", "structure": {"cell": {"a": 9.406, "b": 5.383, "c": 9.89, "beta": 114.28}, "sites": [["Cs", "2e", 0.0554, 0.25, 0.2119], ["Cs", "2e", 0.3197, 0.25, 0.9177], ["Cs", "2e", 0.6423, 0.25, 0.4191], ["Au", "2e", 0.0465, 0.25, 0.555], ["Te", "2e", 0.6712, 0.25, 0.8194]], "relaxed_in": "r²SCAN+rVV10", "starting_structure": "a calculated one from the Alexandria database"}, "values": {"mean_charges_e": {"Cs": 0.73, "Au": -0.75, "Te": -1.43}, "mean_basin_volumes_Å3": {"Cs": 41.9, "Au": 39.0, "Te": 62.4}}, "ground_state": {"method": "r²SCAN+rVV10", "program": "our DFT code", "energy_above_hull_meV_per_atom": 17, "magnetic_order": "none"}, "notes_on_the_results": {"notes": ["The remaining notes are on the crystal's structure and ground state.", "Another structure of this formula, one built by analogy with a form of Cs₃AgTe, in space group P6_3/m, lies 13 meV per atom below the crystal."]}, "run_times": {"this_property": ["Our DFT code, r²SCAN+rVV10 single point with Bader charges (10 atoms, 96 k-points): 8 s on 16 vCPUs (AMD EPYC)."]}}